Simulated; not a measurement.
{"property": "capture of carriers at a defect's level", "host": "wurtzite GaN", "formula": "GaN", "space_group": "P6_3mc", "defect": "an interstitial Ta", "symbol": "Ta_i", "level": "(+5/+4)", "series": ["Capture at the levels of Ta_i in wurtzite GaN", "Capture at the (+5/+4) level of Ta_i in wurtzite GaN, alone and with a neighbouring defect", "Capture at the (+5/+4) level of interstitials in wurtzite GaN", "Capture at the (+5/+4) level of interstitial Ta, in several hosts"], "method": "Every value is calculated by DFT, and not measured, in our plane-wave PAW DFT code. Each is under its method's name: the screened hybrid HSE06; DD-r²SCAN, which is r²SCAN with a share of 1/ε∞ = 0.184 of unscreened exact exchange; the middle-range hybrid HISS; or plain r²SCAN, whose gap is too narrow. The cell has 156 sites, on r²SCAN's lattice, with one mean-value k-point and smooth cutoffs centred on 480 eV (HSE06 and HISS) and 510 eV (DD-r²SCAN and r²SCAN). Each charge's start came from a search of many sites, shapes and spins in r²SCAN and HSE06. HSE06 relaxed those starts. To find two states that a downhill path joins, one charge's structure is then given the other charge and relaxed. Each method relaxed both states at those spins, and followed each along the line through the minima, with closed shells kept unpolarised. Lower electronic states were searched for at both minima's structures, and not at the other points. The points take a looser SCF tolerance than the default, which moved a test's energy by under 0.2 meV. Where the carrier leaves its orbital on the defect, the difference of the two curves is extended as a straight line. Levels have Kumagai and Oba's correction (Phys. Rev. B 89, 195205), and count from that method's own band edges. The ions beyond the cell are added, as a second vibration that a point charge displaces, to the relaxation energies, Huang–Rhys factors, light, barriers and cross-sections. Cross-sections follow Alkauskas, Yan and Van de Walle (Phys. Rev. B 90, 075202), on each method's anharmonic curves. All take HSE06's electron–phonon coupling with the bands within 26 meV of the edge, uncorrected for the cell's charge, and a point charge's Sommerfeld factor at HSE06's harmonic mean mass. That analysis is by our own code. There is no spin–orbit coupling, dispersion term, vibrational entropy or narrowing of the gap by vibrations.", "lab_check": {"result": "This kind missed most of the marks that were set before it was compared with measurements. Only its levels passed. The figures are HSE06's, mostly for Si, Ge and GaN, and no gate oxide or silicon nitride was checked.", "levels": "Passed in HSE06 and DD-r²SCAN, and missed in the other two. 55 of 57 were found, and missed by 0.13 eV on average (10% of the gap), and by up to 0.67. DD-r²SCAN's missed by 0.13, HISS's by 0.18 and r²SCAN's by 0.28. Differences within a host missed by 0.14 eV, which is 90% of their mean size, though those over 0.2 eV had the right sign in 93% of pairs. The only three in oxides (Ga₂O₃ and ZnO) were all about 0.4 eV too shallow (34 to 71% of their depth). HSE06's gaps of GaN and AlN are 8% too narrow, and the other hybrids' 5 to 16% too wide. Oxides' gaps may be further off.", "relaxation_energies": "Missed. 20 were too large by 0.17 eV on average (53% of the measured mean), as an offset and not a factor, and the other hybrids' were larger still. In GaN about 0.07 eV of that comes from how the measured ones are defined. Changes within a host were good to 28%, and those over 0.1 eV had the right sign in 96% of pairs. Ten phonon energies were 37% too low, largely as they leave out the ions beyond the cell.", "light": "Missed. All 16 energies were too low, by 0.45 eV on average (17%; DD-r²SCAN's missed by 12% and HISS's by 11%) and by up to 1.3 in ZnO, though changes over 0.2 eV within a host all had the right sign. Ten widths in GaN were within 11% on average, but their order was unreliable.", "cross_sections": "Missed badly. 30 of 44 got a value. The 16 that release under three times their relaxation energy were off by a median factor of 10, and by up to 10⁵. The other 14 were off by a median factor of about 6,000, and by up to 10¹⁰ or more, nearly all too low, as were all 7 at attractive centres.", "barriers": "Missed. The cross-sections' own had a value for only 11, which missed by 0.02 eV on average, or as much as their size. Of the 16 classical barriers on the curves, 8 were under 0.1 eV, and the rest were 0.12 to 2.3 eV. So a high barrier or a small cross-section here doesn't show that the real capture is slow."}, "known_error": "A random sample, of 69 levels of 25 defects, was repeated in HSE06 in a cell about twice as large, at one k-point. In gaps over 2 eV the levels moved by 0.3% of the gap on average, the relaxation energies by 1.5% of their mean and the barriers by 5% of theirs. In narrower gaps those were 1.3%, 7% and 27%, the last mostly in a few cases. Cross-sections typically moved under twofold, but at worst by over 10⁵ (in Ge). By the later, fuller set of those repeats, about one in nine distances between the minima, and one in seven Huang–Rhys factors, moved by 10% or more. Searching 26 crossings in all coordinates changed their barriers by about 20% of their mean, and lowered 5 by over 0.1 eV. In a small cell, VASP's HSE06 repeated 172 sums of the two relaxation energies to 0.3% of their mean in the wider gaps, and to 0.5% in the narrower. In one more it ended in another electronic state, and was 55% higher. A barrier that rests on an extended curve is rough. Searching 47 defects again, with three times the random moves, found a state that was over 0.1 eV lower at 5 of their 154 stable charges (3%), all in oxides.", "definitions": "Q is the mass-weighted distance along the straight line from the higher charge's minimum (x = 0) to the lower's (x = 1). A charge's relaxation energy is its energy at the other's structure above its own minimum. Its phonon energy is from the cell's curvature along Q about that minimum, and its Huang–Rhys factor counts the phonons in its relaxation. A barrier on the curves is the least classical energy at which the two states meet, with the carrier at its band's edge. Tunnelling or a crossing off the line can make a real activation energy far lower, and a repulsive centre's field adds to it. Marcus's is (released − λ)²/4λ, for the mean relaxation energy λ, where the two are within twofold. A capture is inverted if it releases more than the final charge's relaxation energy. Light's energies are vertical ones, between the level and that band's edge. They're given where they lie in the gap and both charges keep the carrier on the defect, and don't show that it glows. A width is at half height, for a Gaussian. It takes one vibration along the line for all those in the cell, and so is narrower than they would give wherever soft and stiff ones both take part. A cross-section is for direct capture by many phonons alone, into one final structure, and is the coefficient over √(3kT/m), with the density-of-states mass. It leaves out capture through excited or hydrogen-like states, other vibrations, Auger capture and light, so a real one can be far larger. The carrier is taken to be in its band, though many oxides trap holes by themselves. A host's atom between the sites, with an empty site beside it, has sometimes just swung aside by about 1 Å, with its bonds whole. A small v is a vacancy.", "notes_with_values_in_HSE06_unless_they_name_another_method": ["Some of these results are doubtful; see the notes after them."], "band_gap_eV": {"HSE06": 3.21, "DD-r²SCAN": 3.69, "HISS": 4.06, "r²SCAN": 2.36}, "level_above_valence_band_eV": {"HSE06": 0.68, "DD-r²SCAN": 0.83, "HISS": 0.97, "r²SCAN": 0.16}, "distance_between_the_minima_u½Å": {"HSE06": 2.71, "DD-r²SCAN": 2.74, "HISS": 2.58, "r²SCAN": 2.76}, "longest_move_of_an_atom_Å": {"HSE06": 0.15, "DD-r²SCAN": 0.16, "HISS": 0.14, "r²SCAN": 0.16}, "part_of_each_relaxation_energy_from_ions_beyond_the_cell_eV": 0.14, "states": [{"charge": 5, "net_spin_μB": 0, "structure_in_HSE06": "One Ga lies between the sites, with 4 N at 1.82 to 2.07 Å, 3 Ga at 2.57 to 2.69 Å and 1 Ta at 2.66 Å. One Ta lies between the sites, with 6 N at 1.86 to 2.68 Å and 5 Ga at 2.59 to 2.67 Å. A 4-fold site of Ga is empty, 1.02 Å from the Ga and 1.85 Å from the Ta. Those two atoms are 2.66 Å apart.", "relaxation_energy_eV": {"HSE06": 0.71, "DD-r²SCAN": 0.74, "HISS": 0.77, "r²SCAN": 0.69}, "phonon_energy_meV": {"HSE06": 26, "DD-r²SCAN": 27, "HISS": 29, "r²SCAN": 25}, "Huang_Rhys_factor": {"HSE06": 23.0, "DD-r²SCAN": 24.0, "HISS": 23.0, "r²SCAN": 23.0}}, {"charge": 4, "net_spin_μB": 1, "structure_in_HSE06": "One Ga lies between the sites, with 4 N at 1.83 to 2.07 Å, 1 Ta at 2.52 Å and 3 Ga at 2.57 to 2.68 Å. One Ta lies between the sites, with 6 N at 1.85 to 2.74 Å and 5 Ga at 2.52 to 2.66 Å. A 4-fold site of Ga is empty, 1.02 Å from the Ga and 1.69 Å from the Ta. Those two atoms are 2.52 Å apart.", "relaxation_energy_eV": {"HSE06": 0.78, "DD-r²SCAN": 0.81, "HISS": 0.83, "r²SCAN": 0.75}, "phonon_energy_meV": {"HSE06": 27, "DD-r²SCAN": 27, "HISS": 29, "r²SCAN": 26}, "Huang_Rhys_factor": {"HSE06": 25.0, "DD-r²SCAN": 26.0, "HISS": 25.0, "r²SCAN": 25.0}}], "electron_capture": {"reaction": "Ta_i(+5) + e⁻ → Ta_i(+4)", "centre": "attractive", "energy_released_eV": {"HSE06": 2.53, "DD-r²SCAN": 2.86, "HISS": 3.09, "r²SCAN": 2.2}, "barrier_rests_on_an_extended_curve_in": "HSE06, DD-r²SCAN, HISS and r²SCAN", "Marcus's_barrier_eV": {"HSE06": 1.08, "DD-r²SCAN": 1.39, "HISS": 1.63, "r²SCAN": 0.76}, "emitted_light_eV": {"HSE06": 1.76, "DD-r²SCAN": 2.05, "HISS": 2.25, "r²SCAN": 1.45}, "its_width_at_0_K_eV": {"HSE06": 0.41, "DD-r²SCAN": 0.42, "HISS": 0.44, "r²SCAN": 0.4}, "absorbed_light_that_frees_the_carrier_eV": {"DD-r²SCAN": 3.6, "HISS": 3.85}, "doubts_on_the_cross_section": "In HSE06 the capture releases over three times its relaxation energy, where one vibration gives far too little, and other routes usually take over. An attractive centre often captures much faster through its hydrogen-like states.", "direct_multiphonon_cross_section_at_300_K_cm²": {"HSE06": 8.1e-23, "DD-r²SCAN": "under 1e-24", "HISS": "under 1e-24", "r²SCAN": 1.4e-20}, "in_HSE06": {"coupling_eV_per_u½Å": 0.022, "coupling_taken_at": "Ta_i(+4)", "Sommerfeld_factor_at_300_K": 37.0, "coefficient_at_300_K_cm³_per_s": 2.1e-15, "cross_section_cm²": {"150 K": 3.5e-24, "450 K": 1.8e-21}, "its_activation_energy_near_300_K_eV": 0.17}}, "hole_capture": {"reaction": "Ta_i(+4) + h⁺ → Ta_i(+5)", "centre": "repulsive", "energy_released_eV": {"HSE06": 0.68, "DD-r²SCAN": 0.83, "HISS": 0.97, "r²SCAN": 0.16}, "barrier_on_the_curves_eV": {"HSE06": 0.0, "DD-r²SCAN": 0.0, "HISS": 0.02}, "Marcus's_barrier_eV": {"HSE06": 0.0, "DD-r²SCAN": 0.0, "HISS": 0.01, "r²SCAN": 0.11}, "emitted_light_eV": {"DD-r²SCAN": 0.09, "HISS": 0.21}, "absorbed_light_that_frees_the_carrier_eV": {"HSE06": 1.45, "DD-r²SCAN": 1.64, "HISS": 1.81, "r²SCAN": 0.91}, "doubts_on_the_cross_section": "The coupling along the line is very weak, as it is where symmetry forbids it, so other vibrations, or a band just past the edge, may carry the capture. A point charge overstates the repulsion of so heavy or weakly screened a carrier.", "direct_multiphonon_cross_section_at_300_K_cm²": {"HSE06": 7.4e-24, "DD-r²SCAN": 7.5e-24, "HISS": 4.9e-24, "r²SCAN": "under 1e-24"}, "its_range_among_the_hybrids_in_decades": 0.2, "in_HSE06": {"coupling_eV_per_u½Å": 0.0027, "coupling_taken_at": "Ta_i(+5)", "Sommerfeld_factor_at_300_K": 4.2e-08, "coefficient_at_300_K_cm³_per_s": 7.4e-17, "cross_section_cm²": {"150 K": "under 1e-24", "450 K": 6.9e-23}, "its_activation_energy_near_300_K_eV": 0.16}}, "agreement_between_methods": {"the_level_lies": {"in the gap's lower half": "HSE06, DD-r²SCAN, HISS and r²SCAN"}, "the_lower_barrier_on_the_curves_is": {"the hole's": "HSE06, DD-r²SCAN, HISS and r²SCAN"}, "the_electron's_capture_is": {"inverted": "HSE06, DD-r²SCAN, HISS and r²SCAN"}, "the_hole's_capture_is": {"not inverted": "HSE06 and r²SCAN", "inverted": "DD-r²SCAN and HISS"}, "range_of_λ_among_the_hybrids_as_percent_of_its_mean": 7}, "atoms_in_HSE06": {"orbital_that_takes_the_carrier": "By Löwdin's projections at x = 0.5 and one k-point, which can make like atoms differ, it has 64% on Ta1 (mostly d), and 1% on the half of the atoms that is furthest from the defect.", "bonds_and_near_distances_that_change_most_Å_from_+5_to_+4": ["Ga1–Ta1 2.660 → 2.517", "N5–Ta1 2.034 → 2.176", "N6–Ta1 2.038 → 2.179", "Ga2–N5 2.166 → 2.070", "Ga3–N6 2.160 → 2.069", "Ga4–N3 2.190 → 2.103"], "columns": "atom | place at x = 0, in Å from the defect's middle | move to x = 1, in Å | moments at x = 0 and 1, in μB | Bader charges likewise", "nearest_atoms": ["Ta1 | -0.95 0.55 1.00 | 0.12 -0.07 -0.07 | 0.00 0.61 | 2.48 2.12", "Ga1 | 0.56 -0.33 -1.00 | 0.00 0.00 0.00 | 0.00 0.06 | 1.64 1.57", "N1 | 2.13 -1.23 -0.76 | 0.00 0.00 -0.01 | 0.00 0.01 | -1.66 -1.66", "N2 | 0.35 -0.20 2.08 | 0.02 -0.01 0.07 | 0.00 -0.01 | -1.54 -1.56", "N3 | -1.21 -1.02 -0.56 | -0.04 -0.05 -0.05 | 0.00 0.05 | -1.70 -1.69", "N4 | 0.28 1.56 -0.56 | 0.03 0.06 -0.05 | 0.00 0.05 | -1.70 -1.69", "N5 | -1.15 2.39 1.85 | -0.01 0.03 0.01 | 0.00 0.03 | -1.66 -1.69", "N6 | -2.65 -0.20 1.84 | -0.04 -0.01 0.01 | 0.00 0.03 | -1.66 -1.69", "N7 | 0.42 -0.24 -3.06 | -0.01 0.00 -0.01 | 0.00 0.01 | -1.71 -1.72", "Ga2 | -1.29 2.77 -0.28 | 0.00 0.01 0.10 | 0.00 0.02 | 1.65 1.64", "Ga3 | -3.05 -0.27 -0.28 | -0.01 0.00 0.10 | 0.00 0.02 | 1.65 1.65", "Ga4 | -1.30 -1.18 -2.74 | -0.01 0.00 0.03 | 0.00 0.00 | 1.68 1.68"]}, "curves_in_HSE06": {"columns": "x | Q in u½Å | the cell's energy in eV above its own minimum, of Ta_i(+5) | of Ta_i(+4). Brackets mark a point that the curve leaves out, as one charge's electrons are changing their state there or before it, and a dash one that wasn't obtained.", "points": ["-1.91 | -5.19 | 2.620 | –", "-1.44 | -3.90 | 1.418 | –", "-0.97 | -2.63 | 0.616 | (2.253)", "-0.49 | -1.32 | 0.149 | 1.401", "0.00 | 0.00 | 0.000 | 0.632", "0.25 | 0.68 | 0.037 | 0.355", "0.75 | 2.03 | 0.325 | 0.039", "1.00 | 2.71 | 0.570 | 0.000", "1.47 | 3.99 | 1.209 | 0.140", "1.97 | 5.36 | 2.142 | 0.604", "2.48 | 6.72 | 3.342 | 1.409", "2.99 | 8.11 | 4.857 | 2.614"]}, "host_crystal": {"primitive_cell_Å": ["3.1839 0.0000 0.0000", "-1.5920 2.7574 0.0000", "0.0000 0.0000 5.1846"], "supercell_matrix": [[3, -1, 1], [-2, -3, 2], [1, -2, -2]], "nearest_image_Å": 12.6, "means_over_directions_in_r²SCAN": {"optical_permittivity": 5.43, "static_permittivity": 9.95, "mean_longitudinal_optical_phonon_meV": 91}, "masses_of_one_band_and_valley_in_HSE06": {"electron": {"density_of_states": 0.2, "harmonic_mean": 0.2}, "hole": {"density_of_states": 1.4, "harmonic_mean": 0.51}}}, "notes_on_the_results": {"notes_with_values_in_HSE06_unless_they_name_another_method": ["The search for starts, in HSE06 or r²SCAN, met a state well under its own lowest Ta_i(+5), at this charge or another, in which the host had rearranged further or another defect had formed. That state wasn't taken as a start.", "In HSE06, DD-r²SCAN, HISS and r²SCAN the charge correction of Ta_i(+5) is large or fits poorly, so the level is less sure.", "In DD-r²SCAN and HISS the charge correction of Ta_i(+4) is large or fits poorly, so the level is less sure."]}, "run_times": ["HSE06 relaxation and search for lower electronic states in our DFT code, 3 runs (157 atoms): 24 to 39 s each on one H100.", "HSE06 in our DFT code: both charges' relaxations, the points of both curves, and the searches for lower electronic states (157 atoms): 161 s on one H100.", "HSE06 relaxation of the perfect supercell, and band edges in the primitive cell, in our DFT code (156 atoms): 19 s on one H200.", "HSE06 electron–phonon couplings with the band edges in our DFT code (157 atoms): 122 s on one H100.", "DD-r²SCAN in our DFT code: both charges' relaxations, the points of both curves, and the searches for lower electronic states (157 atoms): 239 s on one H100.", "DD-r²SCAN relaxation of the perfect supercell, and band edges in the primitive cell, in our DFT code (156 atoms): 17 s on one H200.", "HISS in our DFT code: both charges' relaxations, the points of both curves, and the searches for lower electronic states (157 atoms): 265 s on one H100.", "HISS relaxation of the perfect supercell, and band edges in the primitive cell, in our DFT code (156 atoms): 28 s on one H200.", "r²SCAN in our DFT code: both charges' relaxations, the points of both curves, and the searches for lower electronic states (157 atoms): 818 s on 32 vCPUs (Intel Xeon).", "r²SCAN relaxation of the perfect supercell, and band edges in the primitive cell, in our DFT code (156 atoms): 12 s on one H200."]}